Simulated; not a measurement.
{"formula": "La2Pt5Ga4", "space_group": "Fmmm", "property": "optical response and colour of a metal", "method": {"name": "r²SCAN", "program": "dft", "known_error": "In our tests on 21 metals, its reflectance near 633 nm missed the measured one by 4 percentage points in the median, but by 19 to 28 in copper, TiN and AuAl₂, and in an earlier test by 38 in VN."}, "notes": ["The spectrum is that of independent particles, without local fields or spin–orbit coupling. The free electrons' damping isn't calculated, but taken as 0.1 eV. The transitions between bands are smeared by 0.1 eV, and their lifetimes, which would smooth peaks and dips, are left out.", "A reflectance is a flat surface's at normal incidence, and the colour is that of its mirror reflection in daylight. They and ε are means over polarisations. The film is free-standing and has that mean ε, and the sunlight is AM1.5G. The sphere is far smaller than the wavelength, and a value for a range is a mean over photon energy. The dip is the lowest clear local minimum from 390 to 750 nm, and its place is only rough.", "r²SCAN misplaces the f levels of La, so the transitions from or to them are unreliable.", "The lowest plasmon is taken as the first energy at which ε₁ rises through zero with an ε₂ under 2, or under 5 if that zero is sharp. The strongest peak of energy loss can lie far higher. Over 8 eV ε₁ often grazes zero, so the plasmon can be many eV wide, and another zero could have counted. Its energy hasn't been tested against measurement."], "values": {"unscreened_plasma_energy_of_free_electrons_eV": 3.59, "least_unscreened_plasma_energy_over_polarisations_eV": 2.51, "polarisation_of_plasmon_and_onset": "along c", "lowest_plasmon_eV": 13.2, "interband_onset_eV": null, "reflectance_percent": {"450 nm": 40, "550 nm": 50, "633 nm": 55, "650 nm": 55}, "permittivity_at_633_nm": {"ε1": -1.3, "ε2": 15}, "dip_in_reflectance": {"wavelength_nm": 390, "reflectance_percent": 36}, "interband_ε2": {"0.5 eV": 67, "0.75 eV": 67, "1 eV": 37, "1.25 eV": 20, "1.5 eV": 16, "2 eV": 14, "3 eV": 9.4, "5 eV": 8.8}, "plasmonic_quality_−ε1/ε2_at_633_nm": 0.09, "colour_CIELAB": {"L*": 76, "a*": 0, "b*": 10, "C*": 10}, "sunlight_absorbed_by_an_opaque_piece_percent": 43, "daylight_through_a_10_nm_film_percent": 34, "width_of_hyperbolic_range_eV": 0.0, "absorption_of_a_small_sphere_in_water_um2_per_um3": {"400 to 700 nm": 20, "700 to 1350 nm": 5.8}, "mean_interband_ε2_from_800_to_2500_nm": 40}, "structure": {"cell": {"a": 5.651, "b": 9.736, "c": 15.495}, "sites": [["La", "8i", 0, 0, 0.3685], ["Pt", "4a", 0, 0, 0], ["Pt", "8e", 0.25, 0.25, 0], ["Pt", "8f", 0.25, 0.25, 0.25], ["Ga", "16m", 0, 0.1597, 0.1283]], "relaxed_in": "r²SCAN", "starting_structure": "a guess, made by putting other elements into a known structure and scaling its cell"}, "ground_state": {"method": "r²SCAN", "program": "dft", "energy_above_hull_meV_per_atom": 55, "magnetic_order": "none"}, "notes_on_the_results": {"notes": ["The free electrons' plasma energy is 3.59 eV (2.7 along a, 2.5 along b and 5.0 along c). The plasmon is given for light polarised along c, where the crystal conducts best. That polarisation's ε₁ first rises through zero at 2.93 eV, but with an ε₂ of 6.7 that is too damped to count as a plasmon. The lowest zero that is sharp, or has little loss, is the plasmon at 13.20 eV.", "For light polarised along c, the ε₂ of the transitions between bands is already over 1 at 0.3 eV, the lowest energy that is looked at, so no onset is given. A clear window, in which it stays under 1 just above the plasmon, is looked for only where the plasmon lies under 5 eV.", "At 633 nm, by axis, ε is 6.0 + 16i along a, 1.4 + 17i along b and −11 + 11i along c. Depending on the polarisation, it reflects 45% along a, 50% along b and 70% along c, a contrast of 25 points.", "The absorption of a small sphere of it in water has no strong, clear peak between 0.5 and 5 eV, but rises to 51 μm² per μm³ by 5 eV. The sphere's plasmon needs ε₁ near −3.5 and a small ε₂.", "From 1.21 eV to 2.93 eV, ε₁ is negative for one polarisation and positive for another, and that is the widest of several such stretches. But to count as hyperbolic it has to be larger in size than ε₂ in both, and no such range is 0.05 eV wide. Within that stretch it comes nearest at 1.88 eV, where ε is 5.8 + 14i along a, 3.2 + 18i along b and −13 + 12i along c."]}, "run_times": {"this_property": ["r²SCAN single point with independent-particle optics (11 atoms, 288 k-points, 144-point k-mesh for the optics, 195 bands, k·p interpolation between the k-points): 3.5 min on 4 vCPUs (AMD EPYC)."]}}